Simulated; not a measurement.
{"formula": "Ta2NbRh9", "space_group": "P4/mmm", "property": "vacancy", "of": {"defect": "Ta vacancy", "charge": 0}, "method": {"name": "r²SCAN supercell, relaxed in a fixed cell", "program": "dft", "known_error": "In 25 pure metals the vacancy's energy was 0.3 eV from the measured one on average and up to 1.1 eV off; no alloy or metallic compound was checked, and of magnetic compounds only two oxides, whose O vacancies were 0.3 and 0.9 eV too high."}, "notes": ["It is in a supercell of 96 atoms that repeats every 10.9 Å.", "In the compound the chemical potential of Ta is at most its element's, and wherever it is lower, the vacancy costs less by as much.", "The values leave out spin–orbit coupling."], "values": {"formation_energy_with_its_atom_put_in_its_element_eV": 4.6, "the_same_with_no_atom_moved_eV": 4.74, "element_as": "bcc Ta (space group Im-3m)", "change_of_net_moment_muB": 0.0}, "structure": {"cell": {"a": 3.865, "c": 11.591}, "sites": [["Ta", "2g", 0, 0, 0.3334], ["Nb", "1a", 0, 0, 0], ["Rh", "1c", 0.5, 0.5, 0], ["Rh", "2e", 0, 0.5, 0.5], ["Rh", "2h", 0.5, 0.5, 0.3335], ["Rh", "4i", 0, 0.5, 0.167]], "relaxed_in": "r²SCAN", "starting_structure": "a calculated one from the Alexandria database"}, "ground_state": {"method": "r²SCAN", "program": "dft", "energy_above_hull_meV_per_atom": 2, "magnetic_order": "none"}, "notes_on_the_results": {"notes": ["Relaxing moves the nearest atoms: 12 Rh by 0.01 Å inwards.", "A learned potential (PET-OMat) gave DFT its first guess, and found no other low minimum by pushing the atoms around this vacancy."]}, "run_times": {"this_property": ["The learned potential PET-OMat, relaxations of a supercell with a vacancy (95 atoms, 1 defect position): 34 s on 16 vCPUs (Intel Xeon).", "r²SCAN relaxation in a fixed cell, 2 runs (3×3×3 k-mesh, 4 steps): 79 s (96 atoms) and 95 s (95 atoms) on 16 vCPUs.", "r²SCAN single point, 4 runs (95 atoms): from 68 s (3×3×3 k-mesh) to 2.9 min (108 k-points) on 16 vCPUs (AMD EPYC), summing to 8.8 min.", "r²SCAN single point, 2 runs (12 atoms): 10 s (216 k-points) and 27 s (864 k-points) on 4 vCPUs.", "Together these used 3.3 vCPU-hours.", "Its runs, timed or not, include those on the perfect crystal, but not any shared ones behind its element's energy."]}}